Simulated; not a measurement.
{"film": "amorphous In–Zn oxide (In:Zn = 5:1)", "defect": "one added F", "series": "Added F atoms in amorphous In–Zn oxide (In:Zn = 5:1), from site to site", "method": "Plane-wave PAW DFT in our DFT code, at the one k-point (¼, ¼, ¼) and at the film's own fixed lattice. r²SCAN found the structures, with the middle of a smooth cutoff at 330 eV in the searches and then at 540 eV. HSE06, DD-PBE0 and HISS are single points at those structures, at 510 eV. DD-PBE0 has 1/ε∞ = 0.244 of exact exchange, by the film's calculated ε∞, and HISS is a double range-separated hybrid. An even number of electrons was relaxed without spin, and then tested for a lower magnetic state in r²SCAN, but not in the hybrids. \"HSE06, relaxed\" is no single point, but has each structure converged again in HSE06. At each charge DFT relaxed starting structures about the site. Where a first round of those gave a form of the wanted sort, with an even number of electrons, a learned potential proposed more. The lowest form of that sort was taken, which needn't be the lowest in the cell. Where hops were searched, it then settled, step by step, into any lower minimum that it reaches with its charge kept, either over less than 0.2 eV or, if that minimum is no hop away, by a way no higher than its lowest hop. The film wasn't annealed about it. Only the ion F⁻ was searched, between the film's atoms or in the place of an O that it pushes out. The first starts lay within about 3.5 Å of the chosen O, and were followed wherever they relaxed to. A formation energy has the Fermi level at the same method's conduction edge, counts F from ½F₂ at rest, and has Kumagai and Oba's correction for a charge's images. The edges are from a 2×2×2 mesh through Γ. Electrons that spread over more than a quarter of the atoms are the band's, and give no value. Atoms' charges and spins, lengths and harmonic wavenumbers are r²SCAN's, the last with all but the defect's own atoms held. A free energy adds the ideal gases, those atoms' modes and an O₂'s spin states, less the chosen O's three modes for each O of the film that those atoms include or replace, and no other change in the film's vibrations or edges. To see whether the glass itself had relaxed, each of r²SCAN's forms was undone and relaxed, which can miss a gain. A form one hop away wasn't, and may include one. It's the end of a hop that was recorded, and others may end lower. In, Ga and Zn count as bonded to O, F or N within 2.65, 2.35 and 2.5 Å, and to Cl within 0.35 more. Two anions are bonded within 2.1 Å, or 2.3 with Cl. A metal's count of O leaves out an added O₂. Its bond to O is broken or made if it passes that length by 0.15 Å on both sides. Coordinates are in Å from the middle of the defect's anions, or from the O that has most of a lone hole, as are a form's distances to the chosen site and to other forms. The film's change leaves out any atom that is added or taken out, with its bonds.", "film's_making": "The film is modelled by 7 cubic, periodic and stoichiometric cells of 174 atoms, with no surface and no hydrogen of their own. A learned potential cooled each from a melt, at 30 K/ps from 1,900 to 700 K, at no pressure. Most compositions were cooled more slowly, but those like this one then tend to crystallise. 1 more of this film's cells was dropped for beginning to crystallise. r²SCAN relaxed the cells to zero pressure, though a cube keeps a shear stress of about 1 GPa, and aged them: it put a vacancy (neutral, and +2) or a proton at each O, or a hydride beside each metal atom, relaxed, undid that and relaxed again, and kept any form that was over 0.04 eV lower with no O–O or metal–metal bond. A wider search can still find lower ones. A sputtered or ALD film isn't made so, and its structure may differ.", "known_errors": "At 30 sites of ten such defects in three compositions, r²SCAN's search was repeated with up to twice the starts and other random shakes. Of their 55 forms, 51 kept their energy within 0.05 eV. The other four differed by 0.3 to 0.5 eV (20 to 35% of r²SCAN's mean gap), two each way, so a search can miss a lower form. In cells four times as large, relaxed again in r²SCAN at the lower cutoff and with no new search, 55 formation energies moved by 0.13 eV, and 39 levels by 0.12 (root mean squares; both about 9% of that gap). Those of charged added O, of two holes and of two trapped electrons moved by up to 0.5. At the same structures, 16 r²SCAN levels differed in VASP by 0.04 eV, and 47 formation energies by 0.08 (root mean squares; 3 and 6% of that gap).", "lab_check": "No energy or level of this defect in an amorphous film was compared with a measurement, so those and their trends with composition are unchecked. In crystals, the enthalpies of making ZnF₂ and GaF₃ from their metals' oxides and F₂, with O₂ given off, were compared with measured ones, at 298 K and with r²SCAN's harmonic modes. HSE06's were 2.5% off (0.05 eV for each F; a root mean square), within our bar of 0.2 eV, r²SCAN's and DD-PBE0's 3%, and HISS's 6%. HSE06's gap of amorphous InGaZnO₄ is 21% under measured ones, and DD-PBE0's and HISS's are 8 to 9% over.", "cell": {"atoms": "In60 Zn12 O102", "side_Å": 13.26, "film's_density_g/cm³": 6.63}, "site": "cell 7, site 89, an O that was chosen at random, apart from its cell's others, though its defect then led to a lower form of the cell", "cell's_gap_eV": {"r²SCAN": 0.8, "HSE06": 1.81, "DD-PBE0": 2.44, "HISS": 2.7, "HSE06, relaxed": 1.89}, "calculated_static_permittivity_in_the_correction": 15.4, "charges": [{"charge": "−1", "starting_structures": "55", "it_is": "a fluoride ion", "its_anions": [{"atom": "F", "its_metals_(and_how_many_O_each_has)": "In at 2.16 Å (5 O), In at 2.24 Å (5 O), In at 2.27 Å (6 O)", "Bader_charge_e": -0.81}], "from_the_chosen_site_Å": 5.91, "film's_change": {"furthest_move": "O by 0.87 Å", "move_over_0.5_Å": "2 O and 1 Zn", "bonds_broken": "1 Zn–O", "bonds_made": "1 Zn–O"}, "atoms_within_3.5_Å_xyz": "F 0.00 0.00 0.00; In 1.37 -0.77 -1.49; In -1.42 -1.01 1.40; In 0.69 2.01 0.80; O -0.82 0.75 2.29; O 2.35 1.00 -0.38; Zn -1.23 0.11 -2.41; O 0.59 0.85 -2.51; O -0.45 -2.64 0.62; O -2.73 -0.34 -0.10; O -1.05 2.68 -0.34; O -0.42 -1.77 -2.30; O 2.31 -2.05 -0.17; O 2.07 1.13 2.28; In 3.27 -0.32 1.04", "its_own_atoms'_wavenumbers_cm⁻¹": [433, 316, 166], "formation_energy_eV": {"r²SCAN": -2.75, "HSE06": -2.74, "DD-PBE0": -3.02, "HISS": -3.55, "HSE06, relaxed": -2.75}, "of_which_the_images'_correction_in_r²SCAN_eV": 0.08, "to_add_for_a_free_energy_eV": {"against": "1 bar of F₂", "100 °C": 0.33}}], "notes": ["Adding this defect and undoing it lowered the cell by 0.60 eV in r²SCAN, so the search began again from the lower cell, in which the chosen O may have moved, and all values are counted from that.", "At charge −1, a lower form was kept from the search before that. Its film's change may include the difference between the two cells.", "At charge −1, the film doesn't go back once the defect is undone, but in r²SCAN stays 0.06 eV over where it began."], "note_on_the_runs": "A run of rough relaxations has up to four, with the time of all and the steps of the longest.", "run_times": ["rough r²SCAN relaxations of a search, in our DFT code, 69 runs (174 to 175 atoms): 65 to 2,413 s each on 4 vCPUs (AMD EPYC, Intel Xeon).", "relaxations with a learned potential, and not DFT, 4 runs (175 atoms): 7 to 10 s each on one shared H100.", "r²SCAN relaxation and single point, in our DFT code, 6 runs (174 to 175 atoms): 245 to 417 s each on 8 vCPUs (AMD EPYC, Intel Xeon).", "single points in HSE06, DD-PBE0, HISS, with the search for lower states, in our DFT code, 2 runs (174 to 175 atoms): 41 to 53 s each on one H100.", "HSE06 relaxation and single point, in our DFT code, 2 runs (174 to 175 atoms): 21 to 24 s each on one H100.", "r²SCAN force constants by finite differences, in our DFT code, 2 runs (174 to 175 atoms): 258 to 279 s each on 8 vCPUs (AMD EPYC).", "the molecule F₂ in each method, with its modes, in our DFT code (2 atoms): 262 s on 8 vCPUs (AMD EPYC 9755).", "rough r²SCAN relaxations of a search, in our DFT code (174 atoms): 8 s on one H200.", "single points in r²SCAN, HSE06, DD-PBE0, HISS, with the search for lower states, in our DFT code (174 atoms): 134 s on one H100.", "single points in HSE06, with the search for lower states, in our DFT code (174 atoms): 42 s on one H100.", "r²SCAN relaxation and single point, in our DFT code (174 atoms): 17 s on one H200."]}